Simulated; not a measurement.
{"formula": "NaRhZrO4", "space_group": "Imma", "property": "point defect", "of": {"defect": "Rh on Zr's site"}, "method": {"name": "HSE06 supercell at one k-point, with the atoms held where r²SCAN left them after a search in PBEsol, and corrected for its size", "program": "VASP 6.6.1, with our DFT code for the band gap and the permittivities, and pydefect 0.10.1 for the correction"}, "notes": ["Charges from +1 to −3 were calculated, in a supercell of 84 atoms whose images lie 10.7 Å apart. There, at one mean-value k-point, away from Γ, VASP relaxed 17 defect structures with PBEsol, and then, with r²SCAN, the best at each charge that the defect held. A relaxation stops, often at its first step in the second functional, once it is predicted to gain under 4 meV more in the first or 8 meV in the second, and that gain is counted. One that runs out of steps may have up to 50 meV left. The size correction (after Kumagai and Oba) uses a static permittivity of 17 to 20 by axis.", "VASP then ran HSE06 on five of the defect's structures and on the perfect cell, with the atoms held. Those are the states that were stable in r²SCAN or might become so, with any other spin that lay lowest in PBEsol but that neither of the two could hold, and the hybrid hasn't tested any other charge. The valence-band top is the perfect cell's highest level, moved by r²SCAN's step from its k-point to the true top, and the gap of 3.1 eV is HSE06's by our DFT code.", "Each charge's spin was chosen at a k-point that splits degenerate levels, and in PBEsol unless another came close there, so a higher one may be the true one. Only the nearest neighbours are listed, so longer bonds may be left out.", "The remaining notes are on the crystal's structure and ground state.", "In our tests on compounds of Rh, Ir, Pd, Pt or Au with oxygen or a halogen, the gap in r²SCAN was typically 30 to 50% narrower than HSE06's, which may itself be too wide."], "caution": "Some of these results are doubtful; see the notes after them.", "structure": {"cell": {"a": 6.469, "b": 6.528, "c": 8.451}, "sites": [["Na", "4e", 0, 0.25, 0.6178], ["Rh", "4c", 0.25, 0.25, 0.25], ["Zr", "4a", 0, 0, 0], ["O", "8h", 0, 0.0485, 0.2469], ["O", "8i", 0.2067, 0.25, 0.0043]], "relaxed_in": "r²SCAN", "starting_structure": "a calculated one from the Alexandria database"}, "values": {"host_band_gap_eV": 3.08, "stable_charges": null, "transition_levels": [{"charges": "0/-1", "above_valence_band_eV": 0.58, "below_conduction_band_eV": 2.5}, {"charges": "-1/-2", "above_valence_band_eV": 2.39, "below_conduction_band_eV": 0.69}, {"charges": "-2/-3", "above_valence_band_eV": null, "below_conduction_band_eV": null}]}, "ground_state": {"method": "r²SCAN", "program": "our DFT code", "energy_above_hull_meV_per_atom": 107, "magnetic_order": "none"}, "notes_on_the_results": {"notes": ["The study in r²SCAN has these doubts. At a charge of −3, but for the move of the conduction-band bottom to HSE06's, electrons are bound hardly more deeply than in the perfect crystal, if at all, and may lie on the host. So that charge isn't counted. Whether a charge more negative than −2 is stable isn't known, since that turns on an energy that this method can't give. The hybrid ran only on its structures, so a level beside a charge of −3 isn't settled here either.", "A carrier is widely spread in the hybrid. In so small a cell its exchange with itself and the size correction then make its level too deep, so that isn't settled.", "A charge of +1 isn't counted, since its last carriers are probably the band's own, which only so small a cell holds near the defect.", "As the Fermi level rises through the gap, the defect's charge seems to go from +1 to 0, then −1, then −2, then −3. (+1/0) isn't settled, and came out 0.10 eV above the valence-band top and 2.98 eV below the conduction-band bottom. (0/−1) lies 0.58 eV above the valence-band top and 2.50 eV below the conduction-band bottom. (−1/−2) lies 2.39 eV above the valence-band top and 0.69 eV below the conduction-band bottom. (−2/−3) isn't settled, and came out 3.00 eV above the valence-band top and 0.08 eV below the conduction-band bottom.", "Counting from the valence-band top, the study from r²SCAN's energies, in the same gap, has (0/−1) at 1.14 eV; (−1/−2) at 2.42 eV; (−2/−3) at 2.81 eV. Not all of that study's levels are settled.", "At a charge of −1, it has 6 O at 2.07 Å, where Zr had 6 O at 2.11 Å. At a charge of −2, with one unpaired electron and 80% of the atoms' spin on one Rh, it has 6 O at 2.06 to 2.08 Å, where Zr had 6 O at 2.11 Å. At a charge of 0, with one unpaired electron and 59% of the atoms' spin on one Rh, it has 6 O at 2.05 Å, where Zr had 6 O at 2.11 Å. At a charge of −3, it has 6 O at 2.05 to 2.10 Å, where Zr had 6 O at 2.11 Å, and 2 O atoms have moved 0.8 Å off their sites. At a charge of +1, with two unpaired electrons, it has 6 O at 2.04 Å, where Zr had 6 O at 2.11 Å.", "At a charge of +1 a carrier has a wide orbital, which in so small a cell gains up to 0.12 eV too much by exchange with itself, so it may be bound that much less.", "Where Rh has a partly filled d or f shell, its levels are less sure, since its structures and spins come from semilocal functionals, and a hybrid too can misplace such a shell. That near the conduction-band bottom, and at so high a charge, (−2/−3) may not lie in the gap at all, given the error of the correction for the cell's size. Not every starting structure settled in the search for a distortion that traps a hole at a charge of −3, so a lower state at a charge of −2 may have been missed.", "In the study in r²SCAN, the last electron at a charge of −2 is bound hardly more deeply, if at all, than one that traps itself in the perfect crystal, which gains at least 0.78 eV with its self-interaction avoided. So it may belong or pass to the host, and that charge may not be stable. In such a compound of Rh, HSE06's gap may be too wide as well as too narrow, and the levels' depths err with it."], "on_the_method": {"known_error": "This sort of defect wasn't checked systematically, but donors' levels deeper than 0.1 eV were 0.3 eV from measured ones on average, and anion vacancies' 0.5 eV."}}, "run_times": {"this_property": ["Our DFT code, r²SCAN single point (14 atoms, 4×4×4 k-mesh): 6 s on 4 vCPUs (Intel Xeon).", "Our DFT code, HSE06 single point with band energies (14 atoms, 4×4×4 k-mesh, bands at 4 k-points): 80 s on 16 vCPUs (Intel Xeon).", "Our DFT code, r²SCAN single point with band energies (14 atoms, 5×5×5 k-mesh, bands at 4 k-points): 10 s on 4 vCPUs (Intel Xeon).", "Our DFT code, r²SCAN DFPT Γ-point phonons, permittivity and Born charges with their ground state (14 atoms, 96 k-points, further k-points of its own for the field's response): 65 s on 16 vCPUs (Intel Xeon).", "pydefect, finite-size charge corrections, 32 runs: 2 to 3 s each on 4 vCPUs (AMD EPYC), summing to 83 s.", "Its runs, timed or not, include those on the perfect crystal, and the semilocal search for the defect's structures."]}}